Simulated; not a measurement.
{"formula": "Sr3Ga3Ge2NbO14", "space_group": "P321", "property": "Raman spectrum", "method": {"name": "harmonic modes at Γ, from force constants, Born charges and Raman tensors by perturbation theory in r²SCAN, with Placzek's formula for a powder's areas at 532 nm and 300 K, off resonance", "program": "The DFT code, with our own scripts for the modes, their symmetries and their areas", "known_error": "In our tests on 40 insulators, half of 110 measured Raman lines were met within 1.4%, and nine in ten within 7%; the line of largest area was the one that is measured strongest in 8 of 10 crystals (whose spectra we took from memory), and no efficiency was set against a measured one."}, "notes": ["Strongest means of largest area. Widths aren't calculated, and a narrow line may stand taller.", "Only a few kinds of bond are examined in naming a mode's motion, so it may also stretch others.", "Polar modes are given at their transverse frequencies, with only the Raman area that is scattered within about 15 cm⁻¹ of those. Their longitudinal and oblique waves scatter at other frequencies, and are left out of the lines, the total and the shares.", "The remaining notes are on the crystal's structure and ground state.", "In a wide-gap oxide of Ti, V, Nb, Ta, Mo or W, the gap in r²SCAN is typically 0 to 15% below the measured edge of absorption, by our tests."], "caution": "Some of these results are doubtful; see the notes after them.", "values": {"lines_allowed_by_symmetry": 32, "strongest_line_cm-1": 548, "strongest_line_percent_of_area": 19, "strongest_line_efficiency_1e-9_per_cm_per_sr": 57, "total_efficiency_1e-9_per_cm_per_sr": 300, "lines": [{"frequency_cm-1": 99, "symmetry": "E", "area_percent_of_strongest": 4, "kinetic_energy_and_motion": "Sr 64%"}, {"frequency_cm-1": 106, "symmetry": "E", "area_percent_of_strongest": 8, "kinetic_energy_and_motion": "Ga 35%, Sr 23%, O 15%"}, {"frequency_cm-1": 119, "symmetry": "E", "area_percent_of_strongest": 10, "kinetic_energy_and_motion": "Sr 81%"}, {"frequency_cm-1": 124, "symmetry": "A1", "area_percent_of_strongest": 4, "kinetic_energy_and_motion": "Sr 73%"}, {"frequency_cm-1": 127, "symmetry": "E", "area_percent_of_strongest": 3, "kinetic_energy_and_motion": "Sr 32%, Ge 26%, O 23%"}, {"frequency_cm-1": 164, "symmetry": "A1", "area_percent_of_strongest": 10, "kinetic_energy_and_motion": "Ge 58%, O 33%"}, {"frequency_cm-1": 167, "symmetry": "E", "area_percent_of_strongest": 17, "kinetic_energy_and_motion": "O 50%, Ga 17%, Nb 16%"}, {"frequency_cm-1": 173, "symmetry": "E", "area_percent_of_strongest": 1, "kinetic_energy_and_motion": "O 44%, Sr 31%"}, {"frequency_cm-1": 188, "symmetry": "E", "area_percent_of_strongest": 5, "kinetic_energy_and_motion": "O 44%, Sr 23%"}, {"frequency_cm-1": 191, "symmetry": "A1", "area_percent_of_strongest": "<1", "kinetic_energy_and_motion": "Ga 45%, O 33%, Sr 20%"}, {"frequency_cm-1": 216, "symmetry": "E", "area_percent_of_strongest": 3, "kinetic_energy_and_motion": "Ga 57%, O 32%"}, {"frequency_cm-1": 228, "symmetry": "A1", "area_percent_of_strongest": 16, "kinetic_energy_and_motion": "O 95%"}, {"frequency_cm-1": 243, "symmetry": "E", "area_percent_of_strongest": 13, "kinetic_energy_and_motion": "O 79%, Ga 18%"}, {"frequency_cm-1": 269, "symmetry": "E", "area_percent_of_strongest": 15, "kinetic_energy_and_motion": "O 76%, Ga 16%"}, {"frequency_cm-1": 289, "symmetry": "E", "area_percent_of_strongest": 25, "kinetic_energy_and_motion": "O 81%"}, {"frequency_cm-1": 295, "symmetry": "E", "area_percent_of_strongest": 15, "kinetic_energy_and_motion": "O 58%, Nb 22%"}, {"frequency_cm-1": 332, "symmetry": "E", "area_percent_of_strongest": 7, "kinetic_energy_and_motion": "O 75%, Ge 20%"}, {"frequency_cm-1": 339, "symmetry": "A1", "area_percent_of_strongest": 35, "kinetic_energy_and_motion": "O 72%, Ga 26%"}, {"frequency_cm-1": 366, "symmetry": "E", "area_percent_of_strongest": 9, "kinetic_energy_and_motion": "O 84%"}, {"frequency_cm-1": 440, "symmetry": "E", "area_percent_of_strongest": 8, "kinetic_energy_and_motion": "O 92%"}, {"frequency_cm-1": 481, "symmetry": "E", "area_percent_of_strongest": "<1", "kinetic_energy_and_motion": "O 80%"}, {"frequency_cm-1": 498, "symmetry": "E", "area_percent_of_strongest": "<1", "kinetic_energy_and_motion": "O 80%"}, {"frequency_cm-1": 520, "symmetry": "A1", "area_percent_of_strongest": 89, "kinetic_energy_and_motion": "O 81%"}, {"frequency_cm-1": 547, "symmetry": "E", "area_percent_of_strongest": 1, "kinetic_energy_and_motion": "O 79%"}, {"frequency_cm-1": 548, "symmetry": "A1", "area_percent_of_strongest": 100, "kinetic_energy_and_motion": "O 99%"}, {"frequency_cm-1": 620, "symmetry": "E", "area_percent_of_strongest": 2, "kinetic_energy_and_motion": "O 94%; stretches Ga–O"}, {"frequency_cm-1": 666, "symmetry": "E", "area_percent_of_strongest": 21, "kinetic_energy_and_motion": "O 90%; stretches Ga–O"}, {"frequency_cm-1": 733, "symmetry": "E", "area_percent_of_strongest": 5, "kinetic_energy_and_motion": "O 88%; stretches Ge–O"}, {"frequency_cm-1": 775, "symmetry": "A1", "area_percent_of_strongest": 33, "kinetic_energy_and_motion": "O 97%; stretches Ga–O"}, {"frequency_cm-1": 791, "symmetry": "A1", "area_percent_of_strongest": 55, "kinetic_energy_and_motion": "O 89%; stretches Ge–O"}, {"frequency_cm-1": 793, "symmetry": "E", "area_percent_of_strongest": 2, "kinetic_energy_and_motion": "O 90%; stretches Ge–O and Ga–O"}, {"frequency_cm-1": 829, "symmetry": "A1", "area_percent_of_strongest": 9, "kinetic_energy_and_motion": "O 93%; stretches Ge–O and Ga–O"}], "optical_modes_by_where_symmetry_allows_them": {"Raman": "10A1", "infrared": "12A2", "Raman and infrared": "22E"}, "mean_electronic_permittivity": 3.45}, "structure": {"cell": {"a": 8.39, "c": 5.12}, "sites": [["Sr", "3e", 0.4247, 0, 0], ["Ga", "3f", 0.7519, 0, 0.5], ["Ge", "2d", "1/3", "2/3", 0.4686], ["Nb", "1a", 0, 0, 0], ["O", "2d", "1/3", "2/3", 0.8034], ["O", "6g", 0.0897, 0.2183, 0.7666], ["O", "6g", 0.1587, 0.6951, 0.3201]], "relaxed_in": "r²SCAN", "starting_structure": "a calculated one from the Materials Cloud three-dimensional crystals database, as copied in the data set Massive Atomic Diversity"}, "ground_state": {"method": "r²SCAN", "program": "dft", "energy_above_hull_meV_per_atom": 0, "magnetic_order": "none"}, "notes_on_the_results": {"notes": ["The line at 520 cm⁻¹ is 89% as strong as the strongest, so a small error could make them change places.", "In the vibration at 548 cm⁻¹, with the largest move of an atom taken as 0.1 Å, the first-order changes of length include 0.00 to +0.06 Å for Ga–O (1.83 to 1.87 Å long, and changing most at 1.83), +0.04 Å for Nb–O (1.99 Å long) and −0.10 to 0.00 Å for Sr–O (2.51 to 2.92 Å long, and changing most at 2.51).", "For the three strongest lines, the sites with at least 15% of the kinetic energy are: O2 (98%) in the A1 line at 548 cm⁻¹; O3 (79%) in the A1 line at 520 cm⁻¹; O1 (79%) in the A1 line at 791 cm⁻¹. An element's sites are numbered in the structure's order.", "A separate calculation of its harmonic spectrum, by frozen waves, found no imaginary mode at its own wavevectors."]}, "run_times": {"this_property": ["r²SCAN DFPT Γ-point phonons, permittivity and Born charges with their ground state (23 atoms, 36 k-points, further k-points of its own for the field's response): 57 s on 16 vCPUs (AMD EPYC).", "r²SCAN DFPT Raman tensors and χ⁽²⁾ with their ground state (23 atoms, 12 k-points, 36-point k-mesh for the density and further k-points of its own for the field's response): 2.9 min on 16 vCPUs (AMD EPYC).", "Together these used 62 vCPU-minutes."]}}